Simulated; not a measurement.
{"formula": "Ba3ScAl2O8", "space_group": "C2/m", "property": "band gap", "method": {"name": "HSE06, without phonons or spin–orbit coupling", "program": "dft", "known_error": "We have no test on such magnets, and in our tests on 44 magnetic insulators of 3d metals HSE06 missed the measured gap by 0.7 eV on average."}, "notes": ["The least direct gap is taken within one spin.", "HSE06's band edges were sought on its k-mesh, at points where the ground state's bands lie at or near their edges, and where its own levels pointed to a narrower gap. So a place that symmetry doesn't fix is usually taken from those bands, and is only rough.", "Coordinates of k are in the reciprocal axes of the conventional cell.", "The remaining notes are on the crystal's structure and ground state.", "r²SCAN can choose the wrong magnetic order, or give one to a crystal that really has none."], "caution": "The crystal's structure or ground state is in some doubt; see the notes after the results.", "structure": {"cell": {"a": 9.98, "b": 5.725, "c": 7.374, "beta": 93.5}, "sites": [["Ba", "2a", 0, 0, 0], ["Ba", "4i", 0.3313, 0, 0.335], ["Sc", "2c", 0, 0, 0.5], ["Al", "4i", 0.3423, 0, 0.7621], ["O", "4i", 0.1688, 0, 0.701], ["O", "4i", 0.3797, 0, 0.9986], ["O", "8j", 0.0884, 0.2524, 0.3383]], "relaxed_in": "r²SCAN", "starting_structure": "a calculated one from the Alexandria database"}, "values": {"band_gap_eV": 2.13, "gap_type": "indirect", "valence_top_at": "Γ", "conduction_bottom_at": "zone-boundary point k = (1, 0, −0.5)", "least_direct_gap_eV": 2.29, "least_direct_gap_at": "near k = (0.76, 0, −0.23)", "sizes_of_the_largest_moments_within_atomic_spheres_μB": {"O": 0.42}}, "ground_state": {"method": "r²SCAN", "program": "dft", "energy_above_hull_meV_per_atom": 53, "band_gap_eV": 1.0, "magnetic_order": "ferromagnetic", "kind_of_order_is_decided_in_this_method": false}, "notes_on_the_results": {"notes": ["Both edges belong to the minority spin.", "The remaining notes are on the crystal's structure and ground state.", "The crystal's relaxation began in space group P-3m1 with 14 atoms in the primitive cell, and didn't keep that symmetry.", "The magnetic order is undecided, since the lowest states are too close to rank with confidence."]}, "run_times": {"this_property": ["HSE06 single point with band energies (14 atoms, 36 k-points, bands at 6 k-points, spin-polarised): 26 s on 16 vCPUs (AMD EPYC)."]}}